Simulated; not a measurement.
{"reaction": "BCl3 + H2S → BCl2(SH) + HCl", "what": "Exchange of Cl in boron trichloride with H2S, in the gas", "ligands": {"SH": "sulfanyl"}, "about": "Each species is calculated as one uncharged molecule in vacuum, in its lowest form found, whatever its form in a real solid, liquid or vapour. Molecules are chosen to fill series, and some have never been made.", "series": ["Exchange of Cl in MCl3 with H2S, in the gas", "Exchange of X in BX3 with H2S, in the gas", "Exchange of Cl in BCl3 with a co-reactant, in the gas"], "method": {"program": "The DFT code, in Gaussian basis sets, with all electrons and scalar relativity (X2C).", "structures": "Shapes, conformers and spins were searched with the learned potential OrbMol-v2. The lowest few of each spin were then relaxed in PBE0-D3(BJ), which also gave the harmonic vibrations. That used x2c-TZVPPall on C and H, and the energies' basis on other atoms.", "energies": "Single points on those structures, each with a search for lower electronic states, in x2c-TZVPPall (quadruple zeta from K on) with added diffuse functions, and with no counterpoise correction. Open shells are unrestricted, and so is a singlet where that lowers it. Each species has the spin that is lowest in ωB97M-V, which is the main method. ωB97M(2) is a double hybrid.", "CCSD(T)": "On restricted Hartree–Fock orbitals, in x2c-TZVPPall, plus MP2's change on going to x2c-QZVPPall with added diffuse functions. Hf to Hg instead have cc-pwCVTZ-PP and cc-pwCVQZ-PP, with core potentials. The valence is correlated, with any shells just under it, and the rest is frozen. It isn't extrapolated to a complete basis.", "thermal_terms": "An ideal gas at 1 bar, of rigid rotors with PBE0-D3(BJ)'s unscaled harmonic vibrations. The entropy of modes under about 100 cm⁻¹ is damped by Grimme's formula. Only one conformer counts, so entropies and free energies of floppy molecules are rough. All the methods share these terms, and the spin–orbit shift.", "charges_and_bond_orders": "Intrinsic charges and spin populations come from the DFT code's own form of intrinsic atomic orbitals, and bond orders are Wiberg–Mayer indices in similar orbitals.", "spin_orbit_coupling": "Only degenerate radicals' first-order lowering is counted, from their PBE0 orbitals, or for a free atom from the DFT code's built-in PBE atom."}, "check_against_measurements": "This reaction counts as unchecked, as the check had too few cases like it. On 30 measured exchange enthalpies (nearly all the mean, per ligand, of replacing all of a centre's halides, methyls or hydrides with HF or water), ωB97M-V is off by a mean of 5 kJ/mol (11%), and passes the marks that were set beforehand.", "check_of_the_search": "Of 139 random reactions that were searched again, with 2.5 times the effort and other random starts, 0 of 263 species and 2 of 32 saddles came out over 4 kJ/mol lower. The largest fall in a barrier was 41 kJ/mol (13%). The reaction enthalpies moved by a mean of 0.1 kJ/mol (0.04%). That leaves out 1 whose repeat hadn't ended.", "products_less_reactants": {"enthalpy_at_298_K_kJ_per_mol": {"ωB97M-V": 8.3, "PBE0-D3(BJ)": 4.0, "r²SCAN-D4": 5.9, "ωB97M(2)": 6.6, "CCSD(T)": 6.1}, "agreement": "The 5 values agree on its sign. They span 4 kJ/mol, or 51% of ωB97M-V's.", "its_parts_kJ_per_mol": {"ωB97M-V electronic energy": 7.0, "spin–orbit shift": 0.0, "PBE0-D3(BJ) zero-point energy": 1.3, "heating to 298 K": -0.1}, "PBE0-D3(BJ)_entropy_at_298_K_J_per_mol_K": 2, "ωB97M-V_Gibbs_energy_at_1_bar_kJ_per_mol": {"298 K": 8, "500 K": 7, "700 K": 6}, "D3(BJ)_dispersion's_part_of_PBE0's_value_kJ_per_mol": -1.5}, "barrier": {"path": "One step, in the reactant's spin, in which one molecule of the co-reactant binds to the centre, and passes a hydrogen to the leaving ligand's donor atom. No other mechanism was searched, and one may be faster. Any complex of the two reactants isn't calculated here. Where a Lewis acid meets a base such as NH3 or H2O, the barrier from their complex can be higher by 100 kJ/mol or more.", "search": "It's the lowest found in 16 tries with the learned potential OrbMol-v2, refined in PBE0-D3(BJ). It was followed downhill to both sides in PBE0-D3(BJ) too.", "check_against_measurements": "This kind of step is unchecked, as the check had no such case. A check on 9 measured activation energies (of β-hydride elimination from alkyls of B, Al and Ga, and of the decay of SiH4, Si2H6 and GeH4) missed its marks, as only 5 gave a saddle in PBE0. With ωB97M-V added for such saddles, 9 of the same cases give one, and ωB97M-V is off by a mean of 10 kJ/mol (6.3%), and most on Si2H6, whose saddle lies under its products. Its changes between like molecules are 83% off, and too few are clear for a verdict.", "from_the_separate_reactants_to_the_saddle_without_tunnelling": {"enthalpy_at_298_K_kJ_per_mol": {"ωB97M-V": 88.9, "PBE0-D3(BJ)": 66.1, "r²SCAN-D4": 66.9, "ωB97M(2)": 93.4, "CCSD(T)": 92.2}, "agreement": "The 5 values agree on its sign. They span 27 kJ/mol, or 31% of ωB97M-V's.", "its_parts_kJ_per_mol": {"ωB97M-V electronic energy": 94.4, "spin–orbit shift": 0.0, "PBE0-D3(BJ) zero-point energy": -1.4, "heating to 298 K": -4.0}, "PBE0-D3(BJ)_entropy_at_298_K_J_per_mol_K": -141, "ωB97M-V_Gibbs_energy_at_1_bar_kJ_per_mol": {"298 K": 131, "500 K": 159, "700 K": 187}, "D3(BJ)_dispersion's_part_of_PBE0's_value_kJ_per_mol": -11.8}, "saddle_in_PBE0-D3(BJ)": {"imaginary_wavenumber_cm⁻¹": 778, "breaking": [{"bond": "S–H", "length_Å": 1.679, "order": 0.42}, {"bond": "B–Cl", "length_Å": 2.161, "order": 0.54}], "forming": [{"bond": "Cl–H", "length_Å": 1.514, "order": 0.49}, {"bond": "B–S", "length_Å": 1.947, "order": 0.89}], "moving_hydrogen's_intrinsic_charge_e": 0.21, "centre's_intrinsic_charge_e": 0.05, "atoms_Å": "B 0.000 0.000 0.000; Cl 0.754 -0.742 -1.417; Cl -0.921 1.848 -0.637; Cl -1.244 -0.896 0.884; S 1.198 0.932 1.219; H 0.128 1.971 0.448; H 2.143 1.199 0.302"}}, "rates": {"method": "Transition-state theory for this one path, with no tunnelling or recrossing, for a free precursor molecule in 100 Pa of the co-reactant. It's capped where the step or its reverse would outrun the collisions of hard spheres 5 Å across. Where the two bind by over about 90 kJ/mol, most of the precursor can be held as their complex, and reacts more slowly than this. It's the forward rate alone, in the high-pressure limit, so a small molecule at a reactor's pressure can be far slower, and a surface far faster. The rates aren't checked against measurements, and an error of 10 kJ/mol changes one 8-fold at 300 °C. The methods share their entropies, whose error can be tenfold too, and isn't in the spread.", "200 °C": {"log10_of_the_rate_per_s": {"ωB97M-V": -7.2, "PBE0-D3(BJ)": -4.6, "r²SCAN-D4": -4.7, "ωB97M(2)": -7.7, "CCSD(T)": -7.5}, "spread_across_methods_in_powers_of_ten": 3.0, "in_ωB97M-V": {"set_by": "the saddle", "ΔH_kJ_per_mol": 90, "log10_of_the_prefactor_of_exp(−ΔH/RT)_per_s": 2.8}}, "300 °C": {"log10_of_the_rate_per_s": {"ωB97M-V": -5.4, "PBE0-D3(BJ)": -3.3, "r²SCAN-D4": -3.4, "ωB97M(2)": -5.8, "CCSD(T)": -5.7}, "spread_across_methods_in_powers_of_ten": 2.5, "in_ωB97M-V": {"set_by": "the saddle", "ΔH_kJ_per_mol": 91, "log10_of_the_prefactor_of_exp(−ΔH/RT)_per_s": 2.9}}, "400 °C": {"log10_of_the_rate_per_s": {"ωB97M-V": -4.1, "PBE0-D3(BJ)": -2.3, "r²SCAN-D4": -2.3, "ωB97M(2)": -4.4, "CCSD(T)": -4.3}, "spread_across_methods_in_powers_of_ten": 2.1, "in_ωB97M-V": {"set_by": "the saddle", "ΔH_kJ_per_mol": 92, "log10_of_the_prefactor_of_exp(−ΔH/RT)_per_s": 3.1}}}, "species": [{"species": "BCl3", "name": "boron trichloride", "formula": "BCl3", "spin": "singlet", "starts_relaxed": {"by the learned potential": 16, "by DFT, until clearly higher": 3}, "in_PBE0-D3(BJ)": {"bonds_to_the_centre": [{"ligand": "Cl", "count": 3, "distances_Å": {"B–Cl": 1.737}, "bond_order": 1.21, "relaxed_force_constant_N_per_m": 364, "ligand's_intrinsic_charge_e": -0.05}], "angles_degrees": {"Cl–B–Cl": [120]}, "centre's_charge_e": {"intrinsic": 0.14, "Bader": 2.07}, "dipole_moment_D": 0.0, "highest_filled_level_eV": -9.11, "orbital_gap_eV": 7.33, "zero_point_energy_kJ_per_mol": 20.2, "entropy_at_298_K_J_per_mol_K": 290, "strongest_harmonic_infrared_bands_[cm⁻¹,km/mol]": [[252, 1], [456, 4], [973, 698]], "atoms_Å": "B 0.000 0.000 0.000; Cl 0.455 -1.062 -1.298; Cl -0.005 1.720 -0.246; Cl -0.449 -0.658 1.544"}}, {"species": "H2S", "name": "hydrogen sulfide", "formula": "H2S", "smiles": "S", "spin": "singlet"}, {"species": "BCl2(SH)", "name": "dichloro(sulfanyl)borane", "formula": "HBCl2S", "spin": "singlet", "starts_relaxed": {"by the learned potential": 24, "by DFT, until clearly higher": 3}, "in_PBE0-D3(BJ)": {"bonds_to_the_centre": [{"ligand": "Cl", "count": 2, "distances_Å": {"B–Cl": 1.747}, "bond_order": 1.18, "relaxed_force_constant_N_per_m": 346, "ligand's_intrinsic_charge_e": -0.07}, {"ligand": "SH", "count": 1, "distances_Å": {"B–S": 1.787}, "bond_order": 1.32, "relaxed_force_constant_N_per_m": 344, "ligand's_intrinsic_charge_e": 0.09}], "angles_degrees": {"Cl–B–Cl": [120], "Cl–B–S": [118, 123]}, "centre's_charge_e": {"intrinsic": 0.04, "Bader": 1.95}, "dipole_moment_D": 1.18, "highest_filled_level_eV": -8.37, "orbital_gap_eV": 6.94, "zero_point_energy_kJ_per_mol": 43.5, "entropy_at_298_K_J_per_mol_K": 311, "strongest_harmonic_infrared_bands_[cm⁻¹,km/mol]": [[397, 14], [792, 88], [977, 263], [1014, 216], [2711, 2]], "atoms_Å": "B 0.000 0.000 0.000; Cl -0.595 1.006 -1.298; Cl 1.594 -0.705 -0.114; S -0.956 -0.352 1.468; H -2.035 0.364 1.114"}}, {"species": "HCl", "name": "hydrogen chloride", "formula": "HCl", "smiles": "Cl", "spin": "singlet"}], "run_times": ["search over shapes, conformers and spins, with the learned potential OrbMol-v2, 4 runs (2 to 5 atoms): 9 to 34 s each on 4 vCPUs (AMD EPYC).", "PBE0-D3(BJ) relaxations and vibrations, in the DFT code, 4 runs (2 to 5 atoms): 4 to 121 s each on 4 vCPUs (AMD EPYC, Intel Xeon).", "single points in four functionals, with PBE0's charges and bond orders, in the DFT code, 5 runs (2 to 7 atoms): 8 to 46 s each on 4 vCPUs (AMD EPYC).", "CCSD(T) in a triple-zeta basis, and MP2 in a quadruple-zeta one, in the DFT code, 3 runs (4 to 7 atoms): 7 to 35 s each on 8 vCPUs (AMD EPYC).", "CCSD(T) in a triple-zeta basis, and MP2 in a quadruple-zeta one, in the DFT code, 2 runs (2 to 3 atoms): 3 to 7 s each on 4 vCPUs (AMD EPYC).", "search for the saddle point, with the learned potential OrbMol-v2 (7 atoms): 67 s on 4 vCPUs (AMD EPYC).", "PBE0-D3(BJ) saddle search and vibrations, in the DFT code (7 atoms): 189 s on 4 vCPUs (AMD EPYC)."]}